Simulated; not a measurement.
{"material": "Fm-3m NbN(100) on R32 Ni₃Se₂(10-11)", "family": "joints between two conductors", "design": {"substrate": "Ni3Se2", "film": "NbN", "fit": 1}, "method": "One abrupt interface between two stoichiometric slabs in vacuum, at 0 K, with the film strained to the substrate. Indices are on the axes of each space group's standard setting. Each crystal was relaxed beforehand in r²SCAN+rVV10 in VASP. The learned potential PET-MAD ranked its faces and endings, and with D3 chose the arrangement, and but for magnetic metals and some other magnets set the film's thinning and inner displacements and each slab's far face, which DFT holds as they are. r²SCAN+rVV10 in our DFT code (PAW, 480 eV, dipole correction) relaxed up to 6 Å on each side of the interface, and the same atoms of each slab alone, for up to three pairs of endings. The values are those of the pair with the highest work of separation less the cost of its two cuts, which is the potential's less what the bare slabs gain in DFT.", "check_against_measurements": {"summary": "The works were compared with published values for 30 pairs. The 6 pairs of solid elements, whose values rest on estimated surface energies, were 0.27 J/m² off (root mean square), but the 24 of a metal on a carbide, nitride or boride, mostly measured as liquid drops and then raised by 28% (the median by which the solid metals' calculated surface energies exceed their liquids' measured surface tensions), were 1.3 J/m² too high on average, and their differences hardly beat predicting none (1.15 against 1.26 J/m²). The work functions of 41 faces, nearly all of elements, were 0.31 eV off, and 0.11 eV too low on average. Works between other compounds, and the distance, are unchecked. About a fifth of the library was added after this comparison: most of its magnets, ordered alloys and semimetals, every crystal of over 24 atoms, and those with Pr, Nd or a noble gas.", "properties": {"work of separation": {"bar": "missed, with an error in a change of 1.18 J/m², against a bar of 0.45 and 1.44 for predicting no change", "least_change_taken_as_resolved": "1.45 J/m²"}, "contact potential": {"bar": "missed, with an error in a change of 0.41 eV, against a bar of 0.30 and 0.82 for predicting no change", "least_change_taken_as_resolved": "0.45 eV"}}}, "warnings": ["Nothing tests how far the two crystals would react in time, or whether this interface could be grown. Other faces, endings or oxygen contents can give very different values."], "substrate": {"formula": "Ni3Se2", "space_group": "R32", "lattice_lengths_A": [5.96, 5.96, 7.173], "face": "(10-11)", "cells_in_the_ending": 1, "outer_planes_before_relaxing": "NiSe, Ni at 1.1 Å, NiSe at 2.1 Å", "on_the_relaxed_bare_face": "each element's outermost atom lies at a depth of 0.0 Å for Se and 0.3 Å for Ni", "bare_work_function_eV": 4.64}, "film": {"formula": "NbN", "space_group": "Fm-3m", "lattice_lengths_A": [4.404, 4.404, 4.404], "face": "(100)", "cells_in_the_ending": 1, "outer_planes_before_relaxing": "NbN, NbN at 2.2 Å", "on_the_relaxed_bare_face": "each element's outermost atom lies at a depth of 0.0 Å for N and 0.4 Å for Nb", "note": "The lattice lengths are the unstrained crystal's, and the bare levels the strained film's.", "bare_work_function_eV": 3.18}, "fit": "9 cells of NbN(100) on 5 of Ni₃Se₂(10-11), with [01-1] along [11-2-3], in 87.8 Å² and 183 atoms; the film is strained by +0.9% and −0.3% in the plane and +0.2% along its normal", "values": {"work_of_separation_J_per_m2": 1.37, "shortest_distance_across_A": 1.94, "contact_potential_eV": -1.46}, "standard_errors": {}, "definitions": {"work_of_separation_J_per_m2": "The energy to part the interface into two relaxed slabs, with the film still strained.", "shortest_distance_across_A": "The shortest distance between an atom of the substrate and one of the film.", "contact_potential_eV": "The film's work function less the substrate's, on the bare faces that join."}, "search": ["the learned potential PET-MAD, with D3's dispersion, relaxed 32 placings, and has a work of separation of 1.35 J/m² for this one", "Ni₃Se₂ ends, before relaxing and in one cell of its face, in NiSe, Ni at 1.1 Å, NiSe at 2.1 Å", "NbN ends, before relaxing and in one cell of its face, in NbN, NbN at 2.2 Å"], "other_endings": [], "bonding": "shortest distance across 1.94 Å (N–Ni, the film's atom first); contacts within 1.17 times their covalent radii and 0.7 Å of both atoms' shortest: N–Ni 2.3 per nm² at 1.94–2.04 Å, Nb–Ni 9.1 per nm² at 2.61–3.29 Å, Nb–Se 10.3 per nm² at 2.64–3.20 Å", "structure": {"cell_A": [[4.093, 8.379, 0.0], [-8.428, 4.19, 0.0], [0.0, 0.0, 38.4]], "symbols": "Se Ni Ni Ni Se Se Ni Ni Ni Se Se Ni Ni Ni Se Se Ni Ni Ni Se Se Ni Ni Ni Se Se Ni Ni Ni Se Se Ni Ni Ni Se Se Ni Ni Ni Se Se Ni Ni Ni Se Se Ni Ni Ni Se Se Ni Ni Ni Se Se Ni Ni Ni Se Se Ni Ni Ni Se Se Ni Ni Ni Se Se Ni Ni Ni Se Nb N Nb N Nb N Nb N Nb N Nb N Nb N Nb N Nb N Nb N Nb N Nb N Nb N Nb N Nb N Nb N Nb N Nb N Nb N Nb N Nb N Nb N Nb N Nb N Nb N Nb N Nb N Nb N Nb N Nb N Nb N Nb N Nb N Nb N Nb N Nb N Nb N Nb N Nb N Nb N Nb N Nb N Nb N Nb N Nb N Nb N Nb N Nb N Nb N Nb N Nb N Nb N Nb N Nb N", "substrate_atoms": 75, "positions_from_the_learned_potential_A": [[-3.29, 5.05, 7.13], [-0.04, 7.13, 7.44], [-1.19, 5.08, 8.28], [-3.31, 8.35, 9.37], [-1.25, 7.19, 9.4], [-3.22, 5.23, 11.42], [-0.14, 7.29, 11.45], [-1.15, 5.18, 12.49], [-3.28, 8.34, 13.54], [-1.19, 7.27, 13.58], [-3.15, 5.25, 15.54], [-0.07, 7.36, 15.66], [-1.07, 5.22, 16.68], [-3.09, 4.14, 17.6], [-1.24, 7.31, 17.66], [-3.33, 9.24, 7.13], [-4.18, 2.94, 7.44], [-1.23, 9.27, 8.28], [-7.45, 4.16, 9.37], [-5.4, 3.0, 9.4], [-3.27, 9.42, 11.42], [-4.28, 3.1, 11.45], [-1.19, 9.37, 12.49], [-7.44, 4.14, 13.52], [-5.36, 3.06, 13.56], [-3.22, 9.44, 15.65], [-4.23, 3.09, 15.58], [-1.19, 9.44, 16.84], [-3.33, 8.37, 18.13], [-5.17, 3.16, 17.75], [-7.48, 5.05, 7.13], [-4.23, 7.13, 7.44], [-5.38, 5.08, 8.28], [0.93, 4.16, 9.37], [-5.44, 7.19, 9.4], [-7.41, 5.23, 11.42], [-4.33, 7.29, 11.45], [-5.34, 5.18, 12.49], [0.95, 4.13, 13.53], [-5.38, 7.26, 13.58], [-7.43, 5.16, 15.62], [-4.23, 7.31, 15.66], [-5.31, 5.16, 16.61], [-7.36, 3.86, 17.72], [-5.46, 7.22, 17.62], [0.9, 5.05, 7.13], [-4.28, 11.32, 7.44], [-5.42, 9.27, 8.28], [0.88, 8.35, 9.37], [2.93, 7.19, 9.4], [0.97, 5.23, 11.42], [-4.38, 11.48, 11.45], [-5.38, 9.37, 12.49], [0.91, 8.36, 13.55], [2.96, 7.25, 13.55], [1.0, 5.26, 15.55], [-4.39, 11.45, 15.58], [-5.32, 9.36, 16.69], [1.0, 4.14, 17.59], [2.96, 7.16, 17.77], [0.86, 9.24, 7.13], [0.01, 2.94, 7.44], [-1.14, 0.89, 8.28], [-3.26, 4.16, 9.37], [-1.21, 3.0, 9.4], [0.92, 9.42, 11.42], [-0.09, 3.1, 11.45], [-1.1, 0.99, 12.49], [-3.24, 4.14, 13.51], [-1.17, 3.05, 13.55], [0.99, 9.43, 15.69], [-0.09, 3.06, 15.6], [-1.03, 0.95, 16.87], [0.88, 8.49, 18.04], [-1.04, 3.08, 17.77], [1.05, 2.34, 30.99], [-1.03, 1.64, 31.27], [-1.03, 1.64, 29.07], [1.06, 2.34, 28.89], [1.05, 2.33, 26.73], [-1.04, 1.64, 26.73], [-1.22, 1.79, 24.58], [0.93, 2.14, 24.56], [0.96, 2.5, 22.35], [-1.09, 1.56, 22.35], [-1.21, 1.67, 20.17], [0.92, 2.27, 20.19], [2.42, 5.13, 30.99], [0.33, 4.43, 31.27], [0.33, 4.44, 29.07], [2.42, 5.13, 28.89], [2.42, 5.13, 26.73], [0.33, 4.43, 26.73], [0.2, 4.27, 24.54], [2.21, 5.27, 24.57], [2.32, 5.04, 22.36], [0.2, 4.61, 22.37], [0.2, 4.32, 20.26], [2.3, 5.21, 20.21], [3.78, 7.92, 30.99], [1.7, 7.22, 31.27], [1.7, 7.23, 29.07], [3.79, 7.93, 28.89], [3.78, 7.92, 26.73], [1.69, 7.22, 26.73], [1.41, 7.35, 24.6], [3.51, 8.05, 24.62], [3.79, 7.87, 22.47], [1.64, 7.2, 22.4], [1.57, 7.24, 20.25], [3.66, 8.01, 20.39], [-4.57, 5.13, 30.99], [-6.65, 4.43, 31.27], [-6.65, 4.44, 29.07], [-4.56, 5.13, 28.89], [-4.57, 5.13, 26.73], [-6.65, 4.43, 26.73], [-6.79, 4.26, 24.54], [-4.76, 5.26, 24.54], [-4.66, 5.04, 22.29], [-6.79, 4.6, 22.36], [-6.71, 4.41, 20.22], [-4.7, 5.26, 20.13], [-3.2, 7.92, 30.99], [-5.29, 7.22, 31.27], [-5.28, 7.23, 29.07], [-3.2, 7.93, 28.89], [-3.2, 7.92, 26.73], [-5.29, 7.22, 26.73], [-5.56, 7.34, 24.56], [-3.46, 8.05, 24.52], [-3.19, 7.88, 22.31], [-5.3, 7.18, 22.38], [-5.53, 7.33, 20.24], [-3.33, 8.0, 20.07], [-1.84, 10.72, 30.99], [-3.92, 10.02, 31.27], [-3.92, 10.02, 29.07], [-1.83, 10.72, 28.89], [-1.84, 10.71, 26.73], [-3.93, 10.01, 26.73], [-4.09, 10.16, 24.51], [-1.96, 10.52, 24.58], [-1.97, 10.86, 22.4], [-4.01, 9.95, 22.22], [-4.04, 10.22, 19.98], [-1.95, 10.69, 20.29], [-1.76, 3.73, 30.99], [-3.84, 3.04, 31.27], [-3.84, 3.04, 29.07], [-1.75, 3.74, 28.89], [-1.76, 3.73, 26.73], [-3.84, 3.03, 26.73], [-4.11, 3.13, 24.56], [-2.02, 3.87, 24.6], [-1.74, 3.64, 22.44], [-3.88, 2.99, 22.34], [-4.01, 3.18, 20.15], [-1.91, 3.79, 20.35], [-0.39, 6.53, 30.99], [-2.48, 5.83, 31.27], [-2.48, 5.83, 29.07], [-0.39, 6.53, 28.89], [-0.39, 6.52, 26.73], [-2.48, 5.83, 26.73], [-2.65, 6.0, 24.56], [-0.52, 6.33, 24.58], [-0.54, 6.7, 22.4], [-2.56, 5.73, 22.38], [-2.62, 5.93, 20.29], [-0.48, 6.46, 20.29], [0.97, 9.32, 30.99], [-1.11, 8.62, 31.27], [-1.11, 8.63, 29.07], [0.98, 9.32, 28.89], [0.97, 9.32, 26.73], [-1.12, 8.62, 26.73], [-1.25, 8.47, 24.52], [0.77, 9.43, 24.44], [0.87, 9.29, 22.15], [-1.24, 8.79, 22.25], [-1.14, 8.58, 20.01], [0.85, 9.42, 19.83]], "relaxed_positions_A": [[-3.29, 5.05, 7.13], [-0.04, 7.13, 7.44], [-1.19, 5.08, 8.28], [-3.31, 8.35, 9.37], [-1.25, 7.19, 9.4], [-3.22, 5.23, 11.42], [-0.14, 7.29, 11.45], [-1.15, 5.18, 12.49], [-3.29, 8.35, 13.55], [-1.19, 7.29, 13.57], [-3.16, 5.29, 15.55], [-0.05, 7.38, 15.65], [-1.05, 5.25, 16.66], [-3.04, 4.21, 17.65], [-1.21, 7.32, 17.65], [-3.33, 9.24, 7.13], [-4.18, 2.94, 7.44], [-1.23, 9.27, 8.28], [-7.45, 4.16, 9.37], [-5.4, 3.0, 9.4], [-3.27, 9.42, 11.42], [-4.28, 3.1, 11.45], [-1.19, 9.37, 12.49], [-7.44, 4.14, 13.52], [-5.34, 3.06, 13.57], [-3.21, 9.44, 15.66], [-4.18, 3.13, 15.59], [-1.14, 9.46, 16.81], [-3.32, 8.54, 18.06], [-5.12, 3.19, 17.74], [-7.48, 5.05, 7.13], [-4.23, 7.13, 7.44], [-5.38, 5.08, 8.28], [0.93, 4.16, 9.37], [-5.44, 7.19, 9.4], [-7.41, 5.23, 11.42], [-4.33, 7.29, 11.45], [-5.34, 5.18, 12.49], [0.94, 4.14, 13.51], [-5.39, 7.27, 13.57], [-7.39, 5.2, 15.61], [-4.26, 7.35, 15.67], [-5.28, 5.21, 16.63], [-7.28, 4.0, 17.79], [-5.5, 7.29, 17.65], [0.9, 5.05, 7.13], [-4.28, 11.32, 7.44], [-5.42, 9.27, 8.28], [0.88, 8.35, 9.37], [2.93, 7.19, 9.4], [0.97, 5.23, 11.42], [-4.38, 11.48, 11.45], [-5.38, 9.37, 12.49], [0.91, 8.37, 13.55], [2.98, 7.26, 13.55], [1.0, 5.29, 15.52], [-4.34, 11.48, 15.61], [-5.34, 9.39, 16.67], [0.94, 4.25, 17.67], [3.07, 7.19, 17.79], [0.86, 9.24, 7.13], [0.01, 2.94, 7.44], [-1.14, 0.89, 8.28], [-3.26, 4.16, 9.37], [-1.21, 3.0, 9.4], [0.92, 9.42, 11.42], [-0.09, 3.1, 11.45], [-1.1, 0.99, 12.49], [-3.24, 4.16, 13.51], [-1.17, 3.06, 13.56], [1.02, 9.44, 15.7], [-0.05, 3.1, 15.6], [-0.98, 0.95, 16.86], [0.91, 8.5, 18.01], [-1.03, 3.09, 17.75], [1.19, 2.34, 31.03], [-0.89, 1.65, 31.3], [-0.89, 1.65, 29.11], [1.2, 2.35, 28.92], [1.19, 2.34, 26.76], [-0.9, 1.64, 26.76], [-1.08, 1.78, 24.61], [1.1, 2.18, 24.6], [1.15, 2.48, 22.42], [-0.87, 1.6, 22.37], [-1.09, 1.65, 20.19], [1.16, 2.38, 20.25], [2.56, 5.14, 31.03], [0.47, 4.44, 31.3], [0.47, 4.44, 29.11], [2.56, 5.14, 28.92], [2.56, 5.13, 26.76], [0.47, 4.44, 26.76], [0.64, 4.35, 24.5], [2.63, 5.3, 24.63], [2.47, 5.1, 22.44], [0.34, 4.56, 22.37], [0.48, 4.36, 20.24], [2.53, 5.18, 20.31], [3.92, 7.93, 31.03], [1.84, 7.23, 31.3], [1.84, 7.24, 29.11], [3.92, 7.93, 28.92], [3.92, 7.93, 26.76], [1.83, 7.23, 26.76], [1.78, 7.36, 24.61], [3.83, 8.1, 24.68], [3.93, 7.87, 22.56], [1.79, 7.23, 22.41], [1.75, 7.31, 20.25], [3.86, 8.04, 20.45], [-4.43, 5.14, 31.03], [-6.51, 4.44, 31.3], [-6.51, 4.44, 29.11], [-4.42, 5.14, 28.92], [-4.43, 5.13, 26.76], [-6.51, 4.44, 26.76], [-6.52, 4.28, 24.58], [-4.45, 5.16, 24.56], [-4.45, 5.14, 22.27], [-6.57, 4.53, 22.39], [-6.53, 4.54, 20.23], [-4.45, 5.27, 20.02], [-3.06, 7.93, 31.03], [-5.15, 7.23, 31.3], [-5.15, 7.24, 29.11], [-3.06, 7.93, 28.92], [-3.06, 7.93, 26.76], [-5.15, 7.23, 26.76], [-5.32, 7.32, 24.64], [-3.23, 8.07, 24.47], [-3.09, 7.94, 22.21], [-5.17, 7.23, 22.43], [-5.06, 7.22, 20.25], [-3.11, 8.06, 19.93], [-1.7, 10.72, 31.03], [-3.78, 10.03, 31.3], [-3.78, 10.03, 29.11], [-1.69, 10.73, 28.92], [-1.7, 10.72, 26.76], [-3.79, 10.02, 26.76], [-3.72, 10.2, 24.53], [-1.53, 10.61, 24.65], [-1.81, 10.76, 22.5], [-3.85, 10.0, 22.21], [-3.84, 10.28, 19.94], [-1.8, 10.73, 20.35], [-1.62, 3.74, 31.03], [-3.7, 3.04, 31.3], [-3.7, 3.05, 29.11], [-1.61, 3.74, 28.92], [-1.62, 3.74, 26.76], [-3.7, 3.04, 26.76], [-3.54, 3.01, 24.6], [-1.54, 3.96, 24.66], [-1.67, 3.64, 22.51], [-3.76, 3.03, 22.36], [-3.84, 3.27, 20.12], [-1.66, 3.81, 20.41], [-0.25, 6.53, 31.03], [-2.34, 5.84, 31.3], [-2.34, 5.84, 29.11], [-0.25, 6.54, 28.92], [-0.25, 6.53, 26.76], [-2.34, 5.83, 26.76], [-2.36, 6.06, 24.64], [-0.18, 6.4, 24.66], [-0.36, 6.67, 22.53], [-2.36, 5.79, 22.44], [-2.37, 5.98, 20.31], [-0.28, 6.54, 20.38], [1.11, 9.33, 31.03], [-0.97, 8.63, 31.3], [-0.97, 8.63, 29.11], [1.12, 9.33, 28.92], [1.11, 9.32, 26.76], [-0.98, 8.63, 26.76], [-1.05, 8.47, 24.56], [0.99, 9.32, 24.42], [1.1, 9.34, 22.1], [-1.02, 8.73, 22.24], [-0.97, 8.62, 19.99], [1.02, 9.48, 19.79]], "largest_force_eV_per_A": 0.133}, "run_times": ["structure search with the learned potential PET-MAD and D3 (183 atoms): 210 s on 16 vCPUs (Intel Xeon).", "r²SCAN+rVV10 relaxation of a slab in our DFT code, 5 runs (75 to 183 atoms): 98 to 2,987 s each on 16 vCPUs (AMD EPYC, Intel Xeon).", "r²SCAN+rVV10 single point of a slab in our DFT code, 3 runs (75 to 183 atoms): 98 to 620 s each on 16 vCPUs (AMD EPYC, Intel Xeon)."]}